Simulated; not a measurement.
{"formula": "CaRu2Ge2", "space_group": "I4/mmm", "property": "orbital make-up of the electronic states", "method": {"name": "r²SCAN, with Löwdin's projections of the states", "program": "our DFT code", "known_error": "In our tests on 61 crystals, our DFT code and VASP agreed within 0.05 eV on a centre and 1 point on a share nine times in ten, but another choice of orbitals often changes a share by 10 to 60% of itself, and typically moves a centre by 0.1 eV, or by 0.3 for an early metal's d and 0.7 for a metal's p."}, "notes": ["Our DFT code projects the states on free atoms' orbitals, made orthogonal by Löwdin's method, and our own script averages over energy, so counts and shares are approximate.", "A shell's centre is the mean energy of the middle 80% of its filled states, over all its element's atoms, and its marks are the means around their 10% and 90% points. Its count includes its share of the bonds, so a formally empty shell has one too.", "Energies are from the Fermi level, and states are counted down to −12 eV, or −17 for Ge 4s and Ge 4p. A shell may have gaps between its marks, so its centre is a mean and needn't be a level. Weight in a distant band can pull a mark far out, and the centre too.", "Densities of states are of both spins, and are converged to about 5%, except beside narrow peaks and in dips. Those at the Fermi level are averaged over about 0.1 eV, so beside a steep edge they take in its tail.", "The rest of the states lies in shells that aren't named, such as most elements' outer s, or in no orbital, as between the atoms. Most metals' empty p shells aren't projected on, so their neighbours' counts and shares take in part of that weight.", "The empty d shell of Ca is projected on for the shares, and not for the counts.", "The d shell of Ca is wide enough to take in part of the neighbours' states, so its weight at the Fermi level can be too high."], "caution": "The crystal's structure or ground state is in some doubt; see the notes after the results.", "structure": {"cell": {"a": 4.259, "c": 9.948}, "sites": [["Ca", "2a", 0, 0, 0], ["Ru", "4d", 0, 0.5, 0.25], ["Ge", "4e", 0, 0, 0.3662]], "relaxed_in": "r²SCAN", "starting_structure": "a calculated one from the Materials Project"}, "values": {"filled_shells": {"Ru 4d": {"electrons_per_atom": 7.6, "centre_eV": -2.09, "lower_mark_eV": -4.5, "upper_mark_eV": -0.6}, "Ge 4s": {"electrons_per_atom": 1.4, "centre_eV": -9.13, "lower_mark_eV": -10.3, "upper_mark_eV": -5.4}, "Ge 4p": {"electrons_per_atom": 2.9, "centre_eV": -3.33, "lower_mark_eV": -5.5, "upper_mark_eV": -1.3}}, "states_at_the_fermi_level_per_eV_per_atom": 0.38, "mean_states_per_eV_per_atom_in_ranges_from_the_fermi_level": {"−1.5 to 0 eV": 0.94, "−0.3 to 0 eV": 0.39, "0 to 0.3 eV": 0.43, "0 to 1.5 eV": 0.36}, "shares_at_the_fermi_level_percent": {"Ru 4d": 62, "Ge 4p": 18, "Ca 3d": 11, "Ge 4s": 4, "the rest": 6}, "states_at_the_fermi_level_per_eV_per_atom_of_its_element": {"Ca 3d": 0.21, "Ru 4d": 0.58, "Ge 4s": 0.036, "Ge 4p": 0.17}}, "ground_state": {"method": "r²SCAN", "program": "our DFT code", "energy_above_hull_meV_per_atom": 0, "magnetic_order": "none"}, "notes_on_the_results": {"notes": ["Within 1.5 eV of the Fermi level the density of states, per eV and atom and averaged over about 0.1 eV, is highest (1.25) at −1.00 eV. It stays above half of that from −2.12 to −0.38 eV. Within 1.5 eV of the Fermi level it is lowest (0.28) at +0.95 eV.", "The remaining notes are on the crystal's structure and ground state.", "Learned potentials relaxed some other structures of this formula and put them higher, and DFT didn't calculate them, so one may still be lower."]}, "run_times": {"this_property": ["Our DFT code, r²SCAN single point with density of states, 2 runs (5 atoms, 9×9×9 k-mesh, 17×17×17 k-mesh for the density of states): 23 to 27 s each on 4 vCPUs.", "Of these, the runs added for the analysis of the shells used 1.8 vCPU-minutes.", "Of these, the runs added for the analysis of the Fermi level used 92 vCPU-seconds."]}}